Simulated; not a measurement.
{"formula": "Cs2RbHfOF5", "space_group": "I4mm", "property": "spin–orbit splittings at the band edges", "method": {"name": "r²SCAN with spin–orbit coupling", "program": "dft", "known_error": "In our tests on 11 semiconductors with no atom heavier than tellurium, r²SCAN's split-off energies were typically 5% under the measured ones (in Carrier and Wei, arXiv:cond-mat/0403409), while its gaps are usually too narrow, and its spin splittings have had only one test against measurement (Sakano et al., arXiv:1205.3005)."}, "notes": ["The bands, and so the gap, were made self-consistent with spin–orbit coupling, with no atom moved.", "The remaining notes are on the crystal's structure and ground state.", "The gap of a halide in r²SCAN is typically 25 to 35% too narrow, by our tests."], "values": {"r²SCAN_gap_without_the_coupling_eV": 5.22, "r²SCAN_gap_with_the_coupling_eV": 5.19, "valence_top_at": "Γ", "conduction_bottom_at": "Γ", "valence_spin_splitting_meV": 0, "valence_spin_splitting_coefficient_α_eV_Å": "under 0.05", "conduction_spin_splitting_meV": 0, "conduction_spin_splitting_coefficient_α_eV_Å": "under 0.05"}, "structure": {"cell": {"a": 6.662, "c": 9.543}, "sites": [["Cs", "4b", 0, 0.5, 0], ["Rb", "2a", 0, 0, 0.2423], ["Hf", "2a", 0, 0, 0.7591], ["O", "2a", 0, 0, 0.9551], ["F", "2a", 0, 0, 0.5295], ["F", "8c", 0.2155, 0.2155, 0.7335]], "relaxed_in": "r²SCAN", "starting_structure": "a calculated one from the Alexandria database"}, "ground_state": {"method": "r²SCAN", "program": "dft", "energy_above_hull_meV_per_atom": 16, "magnetic_order": "none"}, "notes_on_the_results": {"notes": ["Without the coupling, the valence edge at Γ has three levels within 112 meV. With it, the second pair of levels there lies 21 meV lower than the first, and the third 173 meV lower. The closest fit to one threefold level has a split-off energy of 117 meV. That doesn't count as a value, since the fit misses one of the levels by 15 meV.", "Without the coupling, the conduction edge isn't a threefold level that lies clear of the other bands, so it gets no split-off energy.", "Spins at the valence edge: the band's two branches lie within 1 meV of each other. Near Γ they have no splitting that is linear in k, or one with a coefficient under 0.05 eV Å. The fit gives about 0.009, which is too small to be resolved here.", "Spins at the conduction edge: the band's two branches lie within 1 meV of each other. Near Γ they have no splitting that is linear in k, or one with a coefficient under 0.05 eV Å. The fit gives about 0.005, which is too small to be resolved here."]}, "run_times": {"this_property": ["r²SCAN+SOC single point with band energies (10 atoms, 75 k-points, with a search for the band edges over many further k-points): 52 s on 16 vCPUs (AMD EPYC)."]}}